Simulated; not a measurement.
{"material": "amorphous TiZrO₄ on Ge", "family": "amorphous insulators on silicon, germanium and other cubic channels", "design": {"channel": "Ge", "host": "Ti", "guest": "Zr", "share": 0.5, "nitrogen": 0}, "what": "one periodic stack of amorphous TiZrO₄ and Ge(001), with two interfaces", "formula": "Ti21Zr21Ge88O100", "method": "A stack is periodic, with two abrupt interfaces on Ge(001), and has no native oxide, interlayer, hydrogen or fixed charge. The insulator has just enough extra anions to take the electrons of the faces' cut bonds. The insulator was melted and quenched between the faces by the learned potential PET-MAD, with every mass set to 25 u, under restraints that keep the channel whole, its back bonds free of anions, the anions apart and the film unpolarised. Then r²SCAN relaxed it for up to about eight steps at one k-point, with the channel's inner planes held, and lined up the two sides by the potentials at their atoms. The insulator's edges are medians over 6 cells of the glass alone, which PET-MAD quenched and r²SCAN relaxed. They are from PBE0 with 1/ε∞ of exact exchange, in one snapshot of PET-MAD's zero-point and 300 K vibrations. The channel's edges are HSE06's at r²SCAN's lattice, with the valence edge raised as spin–orbit coupling raises r²SCAN's. The code is our DFT code, but for the channel's lattice and spin–orbit shift and the glass's ε∞, which are VASP's.", "check_against_measurements": {"summary": "This method failed its check, against internal photoemission from one group on 12 channels and photoemission from seven groups on silicon. Between channels, a change in the insulator's conduction edge over the channel's valence edge was 0.68 eV off (root mean square), where 0.5 was allowed and predicting no change gives 0.70. A change of insulator was 0.69 eV off for electrons, against 0.64, and 0.87 for holes, against 0.92. Without silica, both were about twice as far off as predicting no change. Against internal photoemission, the conduction edges of insulators other than silica lay 0.5 eV too low on silicon, on average, and 0.5 eV too high on germanium. Barriers for holes were 0.7 eV too high on average, and Al₂O₃'s and HfO₂'s on silicon 0.9 to 2.3 eV too high. Nine of the alloy channels weren't compared, SiGe among them. The channel's gap, which the barrier for electrons subtracts, is unchecked, as are the density, the permittivity and the bonds.", "properties": {}}, "caveats": ["The potential feels no long-range field, and it sets where the ions near the interface end up, and so the interface's dipole. Melting eight pairs again in r²SCAN moved their mean barriers by up to 0.7 eV, and the standard errors leave that out.", "A stack has a gap if r²SCAN gives it over 0.3 eV at its one k-point. The others are averaged in, and the mean is unsound if they are the majority.", "By our own rule, a cell is partly crystallised if its cations' strongest Bragg peak is over half a perfect crystal's. Glassy ones have 0.15 to 0.4 of it, and some lie between.", "The hybrid's gaps of these glasses can miss those of real films by about 2 eV either way. Silica's is 9.9 eV against a measured 8.9 (Afanas'ev and Stesmans, 2000)."], "this_stack": {"electron_barrier_ev": 1.766, "hole_barrier_ev": 2.652, "r2scan_gap_at_one_k_point_ev": 0.527}, "mean_of_all_stacks": {"electron_barrier_ev": 1.572, "hole_barrier_ev": 2.846, "percent_with_a_gap": 100.0}, "partly_crystallised": false, "strongest_bragg_peak_of_the_cations": 0.209, "mean_atom_of_the_channel_faces": {"bonds_to_insulator_anions": 1.938, "bonds_to_insulator_cations": 0.0, "bonds_along_the_face": 0.0, "share_with_under_four_bonds": 0.062}, "largest_force_left_ev_angstrom": 0.114, "quench_ps": 13.8, "structure_from_learned_potential": {"lattice_angstrom": [[11.361, 0.0, 0.0], [0.0, 11.361, 0.0], [0.0, 0.0, 32.027]], "sites_fractional": [["Ge", 0.0373, 0.0285, 0.4543], ["Ge", 0.2285, 0.2492, 0.4369], ["Ge", 0.9817, 0.4711, 0.4397], ["Ge", 0.2684, 0.7568, 0.4422], ["Ge", 0.4745, 0.9718, 0.4383], ["Ge", 0.7582, 0.2791, 0.4569], ["Ge", 0.507, 0.5327, 0.4443], ["Ge", 0.7347, 0.7374, 0.4535], ["Ge", 0.1104, 0.3678, 0.3909], ["Ge", 0.3716, 0.1264, 0.3986], ["Ge", 0.1216, 0.8771, 0.4034], ["Ge", 0.3752, 0.628, 0.3938], ["Ge", 0.621, 0.3784, 0.4049], ["Ge", 0.8704, 0.1239, 0.4097], ["Ge", 0.6287, 0.8653, 0.4], ["Ge", 0.8686, 0.6261, 0.4028], ["Ge", 0.9855, 0.2365, 0.3542], ["Ge", 0.2466, 0.9981, 0.3557], ["Ge", 0.9977, 0.7491, 0.3581], ["Ge", 0.2468, 0.4977, 0.3539], ["Ge", 0.5019, 0.2516, 0.3572], ["Ge", 0.7508, 0.001, 0.359], ["Ge", 0.5021, 0.7521, 0.3528], ["Ge", 0.7479, 0.4988, 0.3571], ["Ge", 0.125, 0.125, 0.3104], ["Ge", 0.375, 0.375, 0.3104], ["Ge", 0.125, 0.625, 0.3104], ["Ge", 0.375, 0.875, 0.3104], ["Ge", 0.625, 0.125, 0.3104], ["Ge", 0.875, 0.375, 0.3104], ["Ge", 0.625, 0.625, 0.3104], ["Ge", 0.875, 0.875, 0.3104], ["Ge", 0.0, 0.0, 0.266], ["Ge", 0.25, 0.25, 0.266], ["Ge", 0.0, 0.5, 0.266], ["Ge", 0.25, 0.75, 0.266], ["Ge", 0.5, 0.0, 0.266], ["Ge", 0.75, 0.25, 0.266], ["Ge", 0.5, 0.5, 0.266], ["Ge", 0.75, 0.75, 0.266], ["Ge", 0.125, 0.375, 0.2217], ["Ge", 0.375, 0.125, 0.2217], ["Ge", 0.125, 0.875, 0.2217], ["Ge", 0.375, 0.625, 0.2217], ["Ge", 0.625, 0.375, 0.2217], ["Ge", 0.875, 0.125, 0.2217], ["Ge", 0.625, 0.875, 0.2217], ["Ge", 0.875, 0.625, 0.2217], ["Ge", 0.0, 0.25, 0.1774], ["Ge", 0.25, 0.0, 0.1774], ["Ge", 0.0, 0.75, 0.1774], ["Ge", 0.25, 0.5, 0.1774], ["Ge", 0.5, 0.25, 0.1774], ["Ge", 0.75, 0.0, 0.1774], ["Ge", 0.5, 0.75, 0.1774], ["Ge", 0.75, 0.5, 0.1774], ["Ge", 0.125, 0.125, 0.133], ["Ge", 0.375, 0.375, 0.133], ["Ge", 0.125, 0.625, 0.133], ["Ge", 0.375, 0.875, 0.133], ["Ge", 0.625, 0.125, 0.133], ["Ge", 0.875, 0.375, 0.133], ["Ge", 0.625, 0.625, 0.133], ["Ge", 0.875, 0.875, 0.133], ["Ge", 0.0105, 0.9967, 0.0874], ["Ge", 0.2522, 0.2483, 0.0859], ["Ge", 0.0071, 0.4983, 0.0871], ["Ge", 0.2535, 0.7461, 0.0862], ["Ge", 0.5068, 0.9978, 0.089], ["Ge", 0.7526, 0.2458, 0.0873], ["Ge", 0.5055, 0.4975, 0.0872], ["Ge", 0.7566, 0.7429, 0.089], ["Ge", 0.1362, 0.383, 0.0401], ["Ge", 0.3875, 0.1222, 0.0436], ["Ge", 0.1399, 0.8779, 0.0397], ["Ge", 0.3864, 0.6248, 0.0422], ["Ge", 0.632, 0.3728, 0.0413], ["Ge", 0.8878, 0.1253, 0.0449], ["Ge", 0.6394, 0.8747, 0.0476], ["Ge", 0.8877, 0.6287, 0.0429], ["Ge", 0.0001, 0.2598, 0.9996], ["Ge", 0.3079, 0.9693, 0.9969], ["Ge", 0.9864, 0.7787, 0.9972], ["Ge", 0.2803, 0.4928, 0.9938], ["Ge", 0.4828, 0.2684, 0.9972], ["Ge", 0.7771, 0.9834, 0.0035], ["Ge", 0.5148, 0.7598, 0.0022], ["Ge", 0.7896, 0.4742, 0.001], ["O", 0.7629, 0.5121, 0.8728], ["O", 0.0881, 0.928, 0.9161], ["O", 0.1002, 0.4898, 0.6904], ["O", 0.0517, 0.7113, 0.9535], ["O", 0.1431, 0.1428, 0.4642], ["O", 0.2902, 0.0254, 0.9463], ["O", 0.3824, 0.0208, 0.7219], ["O", 0.8762, 0.88, 0.9797], ["O", 0.7355, 0.0592, 0.8791], ["O", 0.2744, 0.3523, 0.4728], ["O", 0.4641, 0.8531, 0.8519], ["Zr", 0.7981, 0.9361, 0.6877], ["Zr", 0.9055, 0.1657, 0.6167], ["O", 0.1565, 0.7319, 0.6664], ["O", 0.4896, 0.8681, 0.6626], ["Zr", 0.8572, 0.1276, 0.8308], ["O", 0.2698, 0.9993, 0.8665], ["Zr", 0.2288, 0.927, 0.7402], ["O", 0.2927, 0.6771, 0.597], ["O", 0.419, 0.5186, 0.488], ["O", 0.9997, 0.7648, 0.8658], ["O", 0.9969, 0.4128, 0.9073], ["O", 0.8788, 0.3766, 0.4666], ["O", 0.0657, 0.1815, 0.9585], ["O", 0.6037, 0.4912, 0.7011], ["Zr", 0.3372, 0.5933, 0.8877], ["O", 0.8902, 0.7058, 0.8055], ["Ti", 0.5338, 0.8622, 0.7188], ["O", 0.4518, 0.0764, 0.8107], ["O", 0.6891, 0.251, 0.5059], ["O", 0.1845, 0.2972, 0.8036], ["O", 0.895, 0.1653, 0.7723], ["Ti", 0.6532, 0.1428, 0.9191], ["Ti", 0.8484, 0.816, 0.8472], ["O", 0.4205, 0.8683, 0.979], ["O", 0.3999, 0.2978, 0.8256], ["O", 0.1222, 0.8673, 0.5794], ["O", 0.5414, 0.6404, 0.8836], ["O", 0.7552, 0.2902, 0.686], ["O", 0.2797, 0.8877, 0.6319], ["Zr", 0.1457, 0.0931, 0.9121], ["Ti", 0.4078, 0.1591, 0.6969], ["O", 0.1784, 0.6607, 0.8632], ["O", 0.4665, 0.1141, 0.6418], ["O", 0.9778, 0.178, 0.5629], ["O", 0.0457, 0.1673, 0.8625], ["O", 0.284, 0.9773, 0.5392], ["O", 0.0025, 0.491, 0.8145], ["O", 0.7373, 0.2319, 0.6001], ["Zr", 0.3606, 0.2512, 0.608], ["O", 0.3622, 0.5721, 0.6988], ["Zr", 0.5599, 0.7075, 0.8231], ["Ti", 0.2501, 0.5075, 0.4937], ["O", 0.4577, 0.8955, 0.5787], ["O", 0.3445, 0.7951, 0.7165], ["O", 0.2425, 0.4017, 0.6275], ["Ti", 0.4302, 0.2864, 0.8929], ["O", 0.4061, 0.4658, 0.7649], ["O", 0.0487, 0.5714, 0.6123], ["Ti", 0.6167, 0.2172, 0.557], ["O", 0.5181, 0.0239, 0.4876], ["O", 0.3883, 0.6178, 0.8223], ["Zr", 0.1048, 0.0517, 0.5596], ["Zr", 0.0717, 0.67, 0.8131], ["O", 0.9014, 0.9582, 0.8338], ["O", 0.0235, 0.9867, 0.5058], ["O", 0.8861, 0.419, 0.751], ["Zr", 0.0637, 0.349, 0.855], ["Ti", 0.1196, 0.7755, 0.9066], ["O", 0.0208, 0.0249, 0.6175], ["O", 0.4767, 0.2526, 0.7383], ["O", 0.9937, 0.6291, 0.7398], ["O", 0.2292, 0.4522, 0.8587], ["O", 0.4308, 0.1819, 0.5493], ["Ti", 0.1377, 0.3338, 0.6732], ["Ti", 0.2906, 0.4163, 0.8083], ["O", 0.7006, 0.9412, 0.6334], ["Zr", 0.5882, 0.9931, 0.8443], ["O", 0.3649, 0.3635, 0.9843], ["O", 0.6843, 0.1116, 0.8046], ["Ti", 0.6555, 0.6118, 0.6656], ["O", 0.4919, 0.762, 0.768], ["O", 0.1901, 0.535, 0.7759], ["Zr", 0.7999, 0.4656, 0.8118], ["Ti", 0.4565, 0.4387, 0.7111], ["O", 0.0933, 0.5127, 0.4732], ["Ti", 0.6767, 0.6385, 0.9152], ["O", 0.602, 0.694, 0.9634], ["O", 0.5648, 0.2198, 0.8679], ["O", 0.1994, 0.0475, 0.7818], ["O", 0.9479, 0.8216, 0.657], ["O", 0.5363, 0.3261, 0.5892], ["O", 0.3704, 0.8677, 0.4569], ["Ti", 0.379, 0.918, 0.8974], ["Zr", 0.2867, 0.1362, 0.824], ["O", 0.0754, 0.3079, 0.7275], ["Zr", 0.3338, 0.6533, 0.7602], ["O", 0.6958, 0.0623, 0.9667], ["O", 0.7658, 0.7525, 0.8951], ["O", 0.2672, 0.5552, 0.9448], ["O", 0.7046, 0.5053, 0.6266], ["Ti", 0.4438, 0.0254, 0.5378], ["O", 0.6271, 0.6227, 0.4599], ["O", 0.6373, 0.9778, 0.7189], ["O", 0.299, 0.7783, 0.9106], ["O", 0.8545, 0.8545, 0.7385], ["O", 0.8258, 0.6264, 0.6849], ["O", 0.5107, 0.2272, 0.9446], ["Zr", 0.36, 0.7277, 0.6572], ["Ti", 0.5502, 0.9713, 0.6208], ["Zr", 0.0043, 0.6425, 0.6688], ["O", 0.5192, 0.6544, 0.6426], ["O", 0.8725, 0.3185, 0.8479], ["O", 0.2677, 0.2231, 0.6784], ["O", 0.5989, 0.0592, 0.5689], ["O", 0.8755, 0.0896, 0.6816], ["O", 0.0002, 0.2796, 0.6521], ["O", 0.2751, 0.2176, 0.8878], ["Ti", 0.8374, 0.399, 0.9086], ["O", 0.218, 0.4814, 0.5477], ["Ti", 0.197, 0.5381, 0.5985], ["O", 0.6923, 0.61, 0.7905], ["Zr", 0.8085, 0.6936, 0.7454], ["O", 0.7577, 0.5141, 0.9485], ["O", 0.5166, 0.0125, 0.9031], ["Ti", 0.0429, 0.4698, 0.7484], ["Zr", 0.5579, 0.2357, 0.7978], ["Zr", 0.8977, 0.246, 0.7188], ["O", 0.8932, 0.3661, 0.9808], ["O", 0.2249, 0.1655, 0.5888], ["Zr", 0.646, 0.3513, 0.6429], ["O", 0.1916, 0.7701, 0.777], ["O", 0.673, 0.3629, 0.7952], ["O", 0.7547, 0.268, 0.9213], ["O", 0.122, 0.9637, 0.6948], ["Ti", 0.2796, 0.8446, 0.578], ["O", 0.6834, 0.8447, 0.8248], ["O", 0.2456, 0.6791, 0.4881], ["O", 0.6556, 0.7507, 0.7071], ["O", 0.4643, 0.3369, 0.6644], ["Ti", 0.0944, 0.8888, 0.6454], ["O", 0.4359, 0.4374, 0.8964]]}, "structure_after_r2scan": {"lattice_angstrom": [[11.361, 0.0, 0.0], [0.0, 11.361, 0.0], [0.0, 0.0, 32.027]], "sites_fractional": [["Ge", 0.0307, 0.0277, 0.4521], ["Ge", 0.2228, 0.2481, 0.4381], ["Ge", 0.9769, 0.474, 0.4384], ["Ge", 0.2667, 0.7575, 0.4435], ["Ge", 0.4761, 0.9702, 0.4381], ["Ge", 0.7541, 0.2823, 0.4561], ["Ge", 0.5016, 0.5323, 0.4455], ["Ge", 0.7311, 0.7327, 0.4628], ["Ge", 0.1088, 0.3683, 0.3903], ["Ge", 0.3707, 0.1273, 0.3991], ["Ge", 0.1201, 0.8761, 0.403], ["Ge", 0.3721, 0.6278, 0.3943], ["Ge", 0.6176, 0.3802, 0.4043], ["Ge", 0.8663, 0.125, 0.4088], ["Ge", 0.6356, 0.8593, 0.4016], ["Ge", 0.8607, 0.6333, 0.4029], ["Ge", 0.984, 0.2359, 0.3543], ["Ge", 0.2464, 0.9979, 0.3563], ["Ge", 0.9962, 0.7474, 0.3575], ["Ge", 0.2462, 0.4974, 0.3537], ["Ge", 0.5008, 0.2511, 0.3567], ["Ge", 0.7481, 0.999, 0.3582], ["Ge", 0.5027, 0.7528, 0.3543], ["Ge", 0.748, 0.5001, 0.3576], ["Ge", 0.125, 0.125, 0.3104], ["Ge", 0.375, 0.375, 0.3104], ["Ge", 0.125, 0.625, 0.3104], ["Ge", 0.375, 0.875, 0.3104], ["Ge", 0.625, 0.125, 0.3104], ["Ge", 0.875, 0.375, 0.3104], ["Ge", 0.625, 0.625, 0.3104], ["Ge", 0.875, 0.875, 0.3104], ["Ge", 0.0, 0.0, 0.266], ["Ge", 0.25, 0.25, 0.266], ["Ge", 0.0, 0.5, 0.266], ["Ge", 0.25, 0.75, 0.266], ["Ge", 0.5, 0.0, 0.266], ["Ge", 0.75, 0.25, 0.266], ["Ge", 0.5, 0.5, 0.266], ["Ge", 0.75, 0.75, 0.266], ["Ge", 0.125, 0.375, 0.2217], ["Ge", 0.375, 0.125, 0.2217], ["Ge", 0.125, 0.875, 0.2217], ["Ge", 0.375, 0.625, 0.2217], ["Ge", 0.625, 0.375, 0.2217], ["Ge", 0.875, 0.125, 0.2217], ["Ge", 0.625, 0.875, 0.2217], ["Ge", 0.875, 0.625, 0.2217], ["Ge", 0.0, 0.25, 0.1774], ["Ge", 0.25, 0.0, 0.1774], ["Ge", 0.0, 0.75, 0.1774], ["Ge", 0.25, 0.5, 0.1774], ["Ge", 0.5, 0.25, 0.1774], ["Ge", 0.75, 0.0, 0.1774], ["Ge", 0.5, 0.75, 0.1774], ["Ge", 0.75, 0.5, 0.1774], ["Ge", 0.125, 0.125, 0.133], ["Ge", 0.375, 0.375, 0.133], ["Ge", 0.125, 0.625, 0.133], ["Ge", 0.375, 0.875, 0.133], ["Ge", 0.625, 0.125, 0.133], ["Ge", 0.875, 0.375, 0.133], ["Ge", 0.625, 0.625, 0.133], ["Ge", 0.875, 0.875, 0.133], ["Ge", 0.0073, 0.999, 0.0876], ["Ge", 0.2496, 0.2504, 0.0863], ["Ge", 0.004, 0.5007, 0.0878], ["Ge", 0.2509, 0.7473, 0.087], ["Ge", 0.504, 0.0002, 0.0896], ["Ge", 0.7502, 0.247, 0.0882], ["Ge", 0.5029, 0.4983, 0.0882], ["Ge", 0.7532, 0.7463, 0.0897], ["Ge", 0.1304, 0.3843, 0.0406], ["Ge", 0.3832, 0.123, 0.0437], ["Ge", 0.1331, 0.8761, 0.04], ["Ge", 0.3824, 0.6245, 0.0432], ["Ge", 0.6261, 0.3715, 0.0425], ["Ge", 0.881, 0.1262, 0.0448], ["Ge", 0.6341, 0.8768, 0.0476], ["Ge", 0.8826, 0.6308, 0.0437], ["Ge", 0.9898, 0.2658, 0.0011], ["Ge", 0.3, 0.9686, 0.9994], ["Ge", 0.9784, 0.7787, 0.9979], ["Ge", 0.2758, 0.4926, 0.9956], ["Ge", 0.479, 0.269, 0.9979], ["Ge", 0.7699, 0.9849, 0.0034], ["Ge", 0.5082, 0.7605, 0.0036], ["Ge", 0.7787, 0.4792, 0.0041], ["O", 0.7493, 0.4959, 0.874], ["O", 0.0748, 0.9355, 0.9194], ["O", 0.0801, 0.4961, 0.6891], ["O", 0.0359, 0.7131, 0.9525], ["O", 0.1356, 0.1408, 0.4637], ["O", 0.2818, 0.0245, 0.9489], ["O", 0.3603, 0.0284, 0.7211], ["O", 0.8677, 0.8791, 0.981], ["O", 0.715, 0.055, 0.8747], ["O", 0.2605, 0.3518, 0.475], ["O", 0.4456, 0.8517, 0.8531], ["Zr", 0.7856, 0.94, 0.6832], ["Zr", 0.8923, 0.1725, 0.6122], ["O", 0.1379, 0.738, 0.665], ["O", 0.4695, 0.8728, 0.6625], ["Zr", 0.8147, 0.1289, 0.8203], ["O", 0.2531, 0.9998, 0.8683], ["Zr", 0.2098, 0.9336, 0.7404], ["O", 0.2753, 0.6792, 0.5967], ["O", 0.41, 0.5152, 0.4881], ["O", 0.9829, 0.7804, 0.8646], ["O", 0.9767, 0.4071, 0.9051], ["O", 0.8739, 0.3806, 0.4655], ["O", 0.054, 0.1902, 0.9594], ["O", 0.5826, 0.4917, 0.698], ["Zr", 0.3164, 0.5924, 0.8882], ["O", 0.8767, 0.725, 0.8027], ["Ti", 0.5184, 0.8612, 0.7185], ["O", 0.4232, 0.0808, 0.812], ["O", 0.6801, 0.2537, 0.5043], ["O", 0.1664, 0.3088, 0.8007], ["O", 0.8628, 0.1532, 0.7621], ["Ti", 0.6432, 0.1371, 0.9172], ["Ti", 0.8318, 0.8285, 0.8444], ["O", 0.4088, 0.8656, 0.9816], ["O", 0.3779, 0.3016, 0.8257], ["O", 0.1058, 0.8686, 0.5773], ["O", 0.5273, 0.64, 0.8834], ["O", 0.7331, 0.2971, 0.6839], ["O", 0.2618, 0.8922, 0.6295], ["Zr", 0.1414, 0.0983, 0.9158], ["Ti", 0.3853, 0.1639, 0.6947], ["O", 0.1571, 0.6641, 0.8641], ["O", 0.4447, 0.1176, 0.6398], ["O", 0.9644, 0.1803, 0.5582], ["O", 0.0804, 0.1764, 0.8618], ["O", 0.2698, 0.977, 0.5371], ["O", 0.9795, 0.501, 0.8134], ["O", 0.7216, 0.2374, 0.5978], ["Zr", 0.3433, 0.2545, 0.6051], ["O", 0.3426, 0.5779, 0.6977], ["Zr", 0.5452, 0.7072, 0.8238], ["Ti", 0.2411, 0.5092, 0.4934], ["O", 0.4415, 0.8975, 0.578], ["O", 0.3265, 0.8, 0.7164], ["O", 0.224, 0.406, 0.6265], ["Ti", 0.4261, 0.2879, 0.8938], ["O", 0.387, 0.4697, 0.7633], ["O", 0.0303, 0.575, 0.6111], ["Ti", 0.6031, 0.22, 0.5552], ["O", 0.5122, 0.0254, 0.4879], ["O", 0.3695, 0.6152, 0.8223], ["Zr", 0.091, 0.0536, 0.5562], ["Zr", 0.0536, 0.6771, 0.8132], ["O", 0.8839, 0.97, 0.8287], ["O", 0.011, 0.9837, 0.5032], ["O", 0.867, 0.4204, 0.7502], ["Zr", 0.0445, 0.3516, 0.8516], ["Ti", 0.1014, 0.7835, 0.9065], ["O", 0.0074, 0.0308, 0.6144], ["O", 0.4534, 0.2597, 0.7359], ["O", 0.9717, 0.6324, 0.7371], ["O", 0.2097, 0.454, 0.8591], ["O", 0.4135, 0.1822, 0.547], ["Ti", 0.1187, 0.3408, 0.6715], ["Ti", 0.275, 0.4248, 0.808], ["O", 0.6806, 0.937, 0.6315], ["Zr", 0.5602, 0.9942, 0.8434], ["O", 0.3622, 0.365, 0.9861], ["O", 0.6489, 0.1025, 0.7986], ["Ti", 0.6365, 0.6147, 0.6635], ["O", 0.4719, 0.7643, 0.7696], ["O", 0.1695, 0.5419, 0.7754], ["Zr", 0.7813, 0.4567, 0.8111], ["Ti", 0.4346, 0.4418, 0.7088], ["O", 0.0876, 0.5221, 0.4716], ["Ti", 0.6618, 0.6389, 0.9151], ["O", 0.5919, 0.7009, 0.9628], ["O", 0.5536, 0.217, 0.8659], ["O", 0.1805, 0.0517, 0.7828], ["O", 0.9318, 0.8292, 0.6546], ["O", 0.5189, 0.3282, 0.5865], ["O", 0.3729, 0.8655, 0.4562], ["Ti", 0.3608, 0.919, 0.8985], ["Zr", 0.2552, 0.1454, 0.8269], ["O", 0.0548, 0.314, 0.7253], ["Zr", 0.3161, 0.658, 0.7599], ["O", 0.6911, 0.0575, 0.9642], ["O", 0.7504, 0.7456, 0.8915], ["O", 0.2571, 0.5565, 0.947], ["O", 0.6853, 0.5084, 0.6243], ["Ti", 0.4305, 0.0266, 0.5367], ["O", 0.6184, 0.6222, 0.4622], ["O", 0.6226, 0.9747, 0.7161], ["O", 0.2794, 0.7804, 0.9117], ["O", 0.8311, 0.8563, 0.7349], ["O", 0.8053, 0.6353, 0.682], ["O", 0.5123, 0.2334, 0.9452], ["Zr", 0.3423, 0.7338, 0.6567], ["Ti", 0.5308, 0.9734, 0.62], ["Zr", 0.9854, 0.6494, 0.667], ["O", 0.5006, 0.6601, 0.6409], ["O", 0.8725, 0.2998, 0.8364], ["O", 0.2458, 0.2282, 0.6771], ["O", 0.5823, 0.0633, 0.569], ["O", 0.8554, 0.0963, 0.6748], ["O", 0.9814, 0.2878, 0.649], ["O", 0.2851, 0.2127, 0.8942], ["Ti", 0.8208, 0.4015, 0.9148], ["O", 0.2039, 0.4822, 0.5472], ["Ti", 0.1785, 0.5417, 0.5973], ["O", 0.6808, 0.6075, 0.7922], ["Zr", 0.7893, 0.696, 0.7442], ["O", 0.7415, 0.5176, 0.9516], ["O", 0.5003, 0.0144, 0.9036], ["Ti", 0.0232, 0.4753, 0.7473], ["Zr", 0.5269, 0.2347, 0.7957], ["Zr", 0.8779, 0.2518, 0.7137], ["O", 0.8797, 0.3707, 0.9819], ["O", 0.2082, 0.1691, 0.5861], ["Zr", 0.6244, 0.3563, 0.6407], ["O", 0.1747, 0.7749, 0.777], ["O", 0.6568, 0.3498, 0.7959], ["O", 0.7499, 0.2614, 0.9182], ["O", 0.1072, 0.9689, 0.6932], ["Ti", 0.262, 0.8449, 0.5757], ["O", 0.6635, 0.8478, 0.8236], ["O", 0.2433, 0.6835, 0.4901], ["O", 0.6293, 0.7426, 0.7088], ["O", 0.443, 0.3405, 0.6617], ["Ti", 0.0805, 0.8957, 0.6434], ["O", 0.419, 0.4414, 0.8957]]}, "definitions": "The barrier for holes is the channel's valence edge less the insulator's, and that for electrons is the insulator's conduction edge less the channel's. By our own rule, the glass's valence edge passes over one filled level for every 20 anions, which in oxides usually puts it 0.2 to 0.7 eV under the highest, and with nitrogen can put it further. Its conduction edge passes over up to as many empty levels that are spread over fewer than ten atoms.", "run_times": ["r²SCAN and HSE06 on the channel's crystal in our DFT code (8 atoms): 44 s on 16 vCPUs (Intel Xeon).", "melt, quench and vibrations of the glass with PET-MAD, 6 runs (102 atoms): 2,194 to 2,391 s each on 4 vCPUs (AMD EPYC).", "r²SCAN relaxation of the glass in our DFT code, 6 runs (102 atoms): 197 to 499 s each on 16 vCPUs (AMD EPYC, Intel Xeon).", "levels of the glass in our DFT code, once with HSE06 and twice with dielectric-dependent PBE0, 6 runs (102 atoms): 235 to 351 s each on 16 vCPUs (AMD EPYC, Intel Xeon).", "melt and quench of the insulator on the channel with PET-MAD, 10 runs (230 atoms): 621 to 3,960 s each on 16 vCPUs (AMD EPYC, Intel Xeon).", "r²SCAN relaxation of the stack in our DFT code, 10 runs (230 atoms): 264 to 500 s each on 16 vCPUs (AMD EPYC, Intel Xeon)."]}